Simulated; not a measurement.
{"formula": "Ba4As2P", "space_group": "I-42d", "property": "electric field gradients and quadrupole couplings", "method": {"name": "r²SCAN+rVV10", "program": "dft", "known_error": "In our tests on 74 crystals, none a known magnet or with a U, 83 quadrupole couplings lay typically 10% from the measured ones, but small ones can be far off, and in four salts with nearly degenerate d orbitals Fe's Mössbauer splittings were mostly 1.6 to 3 times too large."}, "notes": ["The gradients are for atoms at rest. Vzz is the tensor's principal value of largest size. A coupling is the size of eQVzz/h, for the isotope's tabulated quadrupole moment Q (Stone, IAEA, INDC(NDS)-0833, 2021).", "The gradients are those of the magnetic state, whose order, uneven filling of the orbitals or slight distortion can give a site a gradient or an asymmetry that the structure's symmetry forbids. Where it makes a site's atoms differ, the largest is given. An NQR line leaves out the hyperfine field of that order, which would split it."], "caution": "Some of these results are doubtful; see the notes after them.", "values": {"sites": {"Ba": {"Vzz_1e21_V_per_m2": -6.85, "asymmetry": 0.17, "isotope": "137Ba", "quadrupole_coupling_size_MHz": 39.1, "highest_NQR_line_MHz": 19.7}, "As": {"Vzz_1e21_V_per_m2": -1.98, "asymmetry": 0.18, "Vzz_axis": "at 44° to its shortest bond (to Ba)", "isotope": "75As", "quadrupole_coupling_size_MHz": 14.9, "highest_NQR_line_MHz": 7.49}, "P": {"Vzz_1e21_V_per_m2": 0.81, "asymmetry": 0.0}}}, "structure": {"cell": {"a": 9.837, "c": 9.874}, "sites": [["Ba", "16e", 0.07, 0.181, 0.3014], ["As", "8d", 0.376, 0.25, 0.125], ["P", "4a", 0, 0, 0]], "relaxed_in": "r²SCAN+rVV10", "starting_structure": "a calculated one from the Alexandria database"}, "ground_state": {"method": "r²SCAN+rVV10", "program": "dft", "energy_above_hull_meV_per_atom": 53, "magnetic_order": "ferromagnetic", "kind_of_order_is_decided_in_this_method": false}, "notes_on_the_results": {"notes": ["By Löwdin's projections, As's p orbital along the axis of Vzz holds 1.31 electrons, and the two across it 1.30 each on average. These counts move charge from anions to cations, so they compare only between sites with like neighbours, and to about 0.03 electron. In our tests an imbalance of under 0.2 electron followed the gradient poorly.", "At Ba and P, a coarser mesh of k-points may change the gradient by up to a quarter, or by 0.04 × 10²¹ V/m² where it is small.", "The remaining notes are on the crystal's structure and ground state.", "DFT often gives a metal weak moments that the real one lacks, so this one's may not be real."]}, "run_times": {"this_property": ["r²SCAN+rVV10 single point with electric field gradients, 2 runs (14 atoms, spin-polarised): 64 s (192 k-points) and 2.0 min (8×8×8 k-mesh) on 16 vCPUs (AMD EPYC).", "r²SCAN+rVV10 single point (14 atoms, 192 k-points, spin-polarised): 81 s on 16 vCPUs (AMD EPYC).", "Together these used 70 vCPU-minutes."]}}